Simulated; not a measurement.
{"formula": "YMn2Si", "space_group": "R3m", "property": "electric field gradients and quadrupole couplings", "method": {"name": "r²SCAN", "program": "dft", "known_error": "In our tests on 74 crystals, none a known magnet or with a U, 83 quadrupole couplings lay typically 10% from the measured ones, but small ones can be far off, and in four salts with nearly degenerate d orbitals Fe's Mössbauer splittings were mostly 1.6 to 3 times too large."}, "notes": ["The gradients are for atoms at rest. Vzz is the tensor's principal value of largest size. A coupling is the size of eQVzz/h, for the isotope's tabulated quadrupole moment Q (Stone, IAEA, INDC(NDS)-0833, 2021). A site's number counts its element's sites in the structure's order.", "The gradients are those of the magnetic state, whose order, uneven filling of the orbitals or slight distortion can give a site a gradient or an asymmetry that the structure's symmetry forbids. Where it makes a site's atoms differ, the largest is given. An NQR line leaves out the hyperfine field of that order, which would split it.", "The remaining notes are on the crystal's structure and ground state.", "r²SCAN can give a metal moments that are too large, or that the real one lacks, and can choose the wrong order.", "r²SCAN's large moments on Mn made several metals' volumes over 5% too large in our tests."], "caution": "Some of these results are doubtful; see the notes after them.", "values": {"sites": {"Y": {"Vzz_1e21_V_per_m2": -2.56, "asymmetry": 0.0}, "Mn1": {"Vzz_1e21_V_per_m2": 2.21, "asymmetry": 0.0, "Vzz_axis": "along c", "isotope": "55Mn", "quadrupole_coupling_size_MHz": 17.6, "highest_NQR_line_MHz": 5.28}, "Mn2": {"Vzz_1e21_V_per_m2": 4.12, "asymmetry": 0.0, "Vzz_axis": "along c", "isotope": "55Mn", "quadrupole_coupling_size_MHz": 32.9, "highest_NQR_line_MHz": 9.86}, "Si": {"Vzz_1e21_V_per_m2": 0.73, "asymmetry": 0.0}}}, "structure": {"cell": {"a": 4.106, "c": 15.185}, "sites": [["Y", "3a", 0, 0, 0], ["Mn", "3a", 0, 0, 0.2011], ["Mn", "3a", 0, 0, 0.5034], ["Si", "3a", 0, 0, 0.7906]], "relaxed_in": "r²SCAN", "starting_structure": "a calculated one from the Alexandria database"}, "ground_state": {"method": "r²SCAN", "program": "dft", "energy_above_hull_meV_per_atom": 102, "magnetic_order": "antiferromagnetic"}, "notes_on_the_results": {"notes": ["By Löwdin's projections, Mn1's d orbitals hold 5.62 electrons, and dxy + dx²−y² − (dxz + dyz)/2 − dz² is +0.07, with z along the axis of Vzz; Mn2's d orbitals hold 5.71 electrons, and dxy + dx²−y² − (dxz + dyz)/2 − dz² is +0.09, with z along the axis of Vzz. These counts move charge from anions to cations, so they compare only between sites with like neighbours, and to about 0.03 electron. A positive imbalance makes Vzz more positive, but uneven p orbitals, which aren't counted, often outweigh it.", "At Y and Si, a coarser mesh of k-points may change the gradient by up to a quarter, or by 0.04 × 10²¹ V/m² where it is small."]}, "run_times": {"this_property": ["r²SCAN single point with electric field gradients, 2 runs (8 atoms, spin-polarised): 31 s (3,200 k-points) and 44 s (1,600 k-points) on 16 vCPUs.", "r²SCAN single point (8 atoms, 722 k-points, spin-polarised): 37 s on 16 vCPUs (Intel Xeon).", "Together these used 30 vCPU-minutes."]}}